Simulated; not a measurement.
{"series": "Ions by the loss of Cl from MCl2(OH)2, in the gas", "what_changes": "the central atom, M", "about": "These values are gathered from the members' own records, and the series may have further members that aren't given here. A pair of members is compared in the methods that have both. The methods disagree on it if two put it in opposite orders, each by more than any stated margin, and it's otherwise too close to tell if one is within that margin. Signs are counted likewise. A percentage is null where the mean size is within the margin. Agreement between methods doesn't show that they're right.", "quantities": [{"quantity": "the threshold at 0 K of dissociative attachment, with the electron on what is lost, in eV", "methods_and_checks": ["A threshold is the least energy that an electron has to bring for the parts at rest, with no barrier or resonance calculated, and a negative one means that the step gives out energy. Single points in PySCF, in a triple-zeta basis with diffuse functions (quadruple zeta for CCSD(T)), on ωB97X-D3(BJ) structures, with a shared spin–orbit shift and, unless the value is vertical, zero-point energy. A member may never have been made. Each ion has the lowest form that any start reached. Other isomers weren't searched for, and may lie lower. Thresholds of attachment aren't checked against measurements."], "members": [{"member": "e⁻ + TiCl2(OH)2 → TiCl(OH)2 + Cl⁻", "ωB97M-V": 0.28, "PBE0-D3(BJ)": 0.49, "r²SCAN-D4": 0.79, "B2GP-PLYP-D3(BJ)": 0.6, "CCSD(T)": 0.56}, {"member": "e⁻ + ZrCl2(OH)2 → ZrCl(OH)2 + Cl⁻", "ωB97M-V": 1.46, "PBE0-D3(BJ)": 1.49, "r²SCAN-D4": 1.5, "B2GP-PLYP-D3(BJ)": 1.57, "CCSD(T)": 1.52}, {"member": "e⁻ + HfCl2(OH)2 → HfCl(OH)2 + Cl⁻", "ωB97M-V": 1.76, "PBE0-D3(BJ)": 1.74, "r²SCAN-D4": 1.74, "B2GP-PLYP-D3(BJ)": 1.83, "CCSD(T)": 1.77}, {"member": "e⁻ + SiCl2(OH)2 → SiCl(OH)2 + Cl⁻", "ωB97M-V": 1.41, "PBE0-D3(BJ)": 1.29, "r²SCAN-D4": 1.22, "B2GP-PLYP-D3(BJ)": 1.34, "CCSD(T)": 1.41}, {"member": "e⁻ + GeCl2(OH)2 → GeCl(OH)2 + Cl⁻", "ωB97M-V": 0.38, "PBE0-D3(BJ)": 0.4, "r²SCAN-D4": 0.31, "B2GP-PLYP-D3(BJ)": 0.45, "CCSD(T)": 0.52}, {"member": "e⁻ + SnCl2(OH)2 → SnCl(OH)2 + Cl⁻", "ωB97M-V": 0.08, "PBE0-D3(BJ)": 0.07, "r²SCAN-D4": -0.01, "B2GP-PLYP-D3(BJ)": 0.09, "CCSD(T)": 0.19}], "agreement": {"margin": 0.05, "all methods": {"on_each_member's_sign": {"agree": 5, "disagree": 0, "too_close_to_tell": 1}, "on_each_pair's_order": {"agree": 13, "disagree": 1, "too_close_to_tell": 1}}, "PBE0-D3(BJ) against ωB97M-V": {"on_each_member's_sign": {"agree": 6, "disagree": 0}, "on_each_pair's_order": {"agree": 13, "disagree": 1, "too_close_to_tell": 1}, "mean_difference": 0.0183, "mean_absolute_difference_as_percent_of_the_mean_size": 7.6, "mean_absolute_difference_in_changes_between_members_as_percent_of_their_mean_size": 14.1}, "r²SCAN-D4 against ωB97M-V": {"on_each_member's_sign": {"agree": 5, "disagree": 0, "too_close_to_tell": 1}, "on_each_pair's_order": {"agree": 13, "disagree": 1, "too_close_to_tell": 1}, "mean_difference": 0.03, "mean_absolute_difference_as_percent_of_the_mean_size": 17.1, "mean_absolute_difference_in_changes_between_members_as_percent_of_their_mean_size": 30.4}, "B2GP-PLYP-D3(BJ) against ωB97M-V": {"on_each_member's_sign": {"agree": 6, "disagree": 0}, "on_each_pair's_order": {"agree": 13, "disagree": 1, "too_close_to_tell": 1}, "mean_difference": 0.085, "mean_absolute_difference_as_percent_of_the_mean_size": 12.1, "mean_absolute_difference_in_changes_between_members_as_percent_of_their_mean_size": 17.3}, "CCSD(T) against ωB97M-V": {"on_each_member's_sign": {"agree": 6, "disagree": 0}, "on_each_pair's_order": {"agree": 13, "disagree": 0, "too_close_to_tell": 2}, "mean_difference": 0.1, "mean_absolute_difference_as_percent_of_the_mean_size": 11.2, "mean_absolute_difference_in_changes_between_members_as_percent_of_their_mean_size": 14.2}}}, {"quantity": "the threshold at 0 K of dissociative ionisation, in eV", "methods_and_checks": ["A threshold is the least energy that an electron has to bring for the parts at rest, with no barrier or resonance calculated, and a negative one means that the step gives out energy. Single points in PySCF, in a triple-zeta basis with diffuse functions (quadruple zeta for CCSD(T)), on ωB97X-D3(BJ) structures, with a shared spin–orbit shift and, unless the value is vertical, zero-point energy. A member may never have been made. Each ion has the lowest form that any start reached. Other isomers weren't searched for, and may lie lower. The check that follows covers only the members that are marked as within it. On 16 measured thresholds of dissociative ionisation (of halomethanes, three hydrides and three carbonyls), ωB97M-V is off by a mean of 0.25 eV (2.1%), which passes the limit of 3% that was set beforehand, as do its trends."], "members": [{"member": "e⁻ + TiCl2(OH)2 → TiCl(OH)2⁺ + Cl + 2 e⁻", "ωB97M-V": 11.96, "PBE0-D3(BJ)": 11.96, "r²SCAN-D4": 12.04, "B2GP-PLYP-D3(BJ)": 11.96, "CCSD(T)": 12.02}, {"member": "e⁻ + ZrCl2(OH)2 → ZrCl(OH)2⁺ + Cl + 2 e⁻", "ωB97M-V": 11.92, "PBE0-D3(BJ)": 11.86, "r²SCAN-D4": 11.91, "B2GP-PLYP-D3(BJ)": 11.95, "CCSD(T)": 11.96}, {"member": "e⁻ + HfCl2(OH)2 → HfCl(OH)2⁺ + Cl + 2 e⁻", "ωB97M-V": 12.21, "PBE0-D3(BJ)": 12.14, "r²SCAN-D4": 12.23, "B2GP-PLYP-D3(BJ)": 12.22, "CCSD(T)": 12.21}, {"member": "e⁻ + SiCl2(OH)2 → SiCl(OH)2⁺ + Cl + 2 e⁻", "ωB97M-V": 12.02, "PBE0-D3(BJ)": 12.05, "r²SCAN-D4": 12.08, "B2GP-PLYP-D3(BJ)": 11.95, "CCSD(T)": 12.06}, {"member": "e⁻ + GeCl2(OH)2 → GeCl(OH)2⁺ + Cl + 2 e⁻", "ωB97M-V": 11.95, "PBE0-D3(BJ)": 11.94, "r²SCAN-D4": 11.99, "B2GP-PLYP-D3(BJ)": 11.9, "CCSD(T)": 11.97}, {"member": "e⁻ + SnCl2(OH)2 → SnCl(OH)2⁺ + Cl + 2 e⁻", "ωB97M-V": 11.95, "PBE0-D3(BJ)": 11.89, "r²SCAN-D4": 11.95, "B2GP-PLYP-D3(BJ)": 11.88, "CCSD(T)": 11.96}], "agreement": {"margin": 0.05, "all methods": {"on_each_member's_sign": {"agree": 6, "disagree": 0}, "on_each_pair's_order": {"agree": 6, "disagree": 0, "too_close_to_tell": 9}}, "PBE0-D3(BJ) against ωB97M-V": {"on_each_member's_sign": {"agree": 6, "disagree": 0}, "on_each_pair's_order": {"agree": 9, "disagree": 0, "too_close_to_tell": 6}, "mean_difference": -0.0283, "mean_absolute_difference_as_percent_of_the_mean_size": 0.3, "mean_absolute_difference_in_changes_between_members_as_percent_of_their_mean_size": 43.7}, "r²SCAN-D4 against ωB97M-V": {"on_each_member's_sign": {"agree": 6, "disagree": 0}, "on_each_pair's_order": {"agree": 8, "disagree": 0, "too_close_to_tell": 7}, "mean_difference": 0.0317, "mean_absolute_difference_as_percent_of_the_mean_size": 0.3, "mean_absolute_difference_in_changes_between_members_as_percent_of_their_mean_size": 38.9}, "B2GP-PLYP-D3(BJ) against ωB97M-V": {"on_each_member's_sign": {"agree": 6, "disagree": 0}, "on_each_pair's_order": {"agree": 6, "disagree": 0, "too_close_to_tell": 9}, "mean_difference": -0.025, "mean_absolute_difference_as_percent_of_the_mean_size": 0.3, "mean_absolute_difference_in_changes_between_members_as_percent_of_their_mean_size": 47.3}, "CCSD(T) against ωB97M-V": {"on_each_member's_sign": {"agree": 6, "disagree": 0}, "on_each_pair's_order": {"agree": 8, "disagree": 0, "too_close_to_tell": 7}, "mean_difference": 0.0283, "mean_absolute_difference_as_percent_of_the_mean_size": 0.2, "mean_absolute_difference_in_changes_between_members_as_percent_of_their_mean_size": 24.6}}}, {"quantity": "the threshold at 0 K of dissociative attachment, with the electron on what remains, in eV", "methods_and_checks": ["A threshold is the least energy that an electron has to bring for the parts at rest, with no barrier or resonance calculated, and a negative one means that the step gives out energy. Single points in PySCF, in a triple-zeta basis with diffuse functions (quadruple zeta for CCSD(T)), on ωB97X-D3(BJ) structures, with a shared spin–orbit shift and, unless the value is vertical, zero-point energy. A member may never have been made. Each ion has the lowest form that any start reached. Other isomers weren't searched for, and may lie lower. Thresholds of attachment aren't checked against measurements."], "members": [{"member": "e⁻ + TiCl2(OH)2 → TiCl(OH)2⁻ + Cl", "note": "CCSD(T) is unsure, since its triples move it by 0.72 eV for this value. The singlet of TiCl(OH)2⁻ lies too close to its triplet to be sure of its spin.", "ωB97M-V": 3.19, "PBE0-D3(BJ)": 3.36, "r²SCAN-D4": 3.81, "B2GP-PLYP-D3(BJ)": 3.52, "CCSD(T)": 3.54}, {"member": "e⁻ + ZrCl2(OH)2 → ZrCl(OH)2⁻ + Cl", "ωB97M-V": 4.45, "PBE0-D3(BJ)": 4.48, "r²SCAN-D4": 4.58, "B2GP-PLYP-D3(BJ)": 4.45, "CCSD(T)": 4.32}, {"member": "e⁻ + HfCl2(OH)2 → HfCl(OH)2⁻ + Cl", "ωB97M-V": 4.61, "PBE0-D3(BJ)": 4.56, "r²SCAN-D4": 4.69, "B2GP-PLYP-D3(BJ)": 4.57, "CCSD(T)": 4.44}, {"member": "e⁻ + SiCl2(OH)2 → SiCl(OH)2⁻ + Cl", "ωB97M-V": 2.84, "PBE0-D3(BJ)": 2.92, "r²SCAN-D4": 3.02, "B2GP-PLYP-D3(BJ)": 2.89, "CCSD(T)": 2.89}, {"member": "e⁻ + GeCl2(OH)2 → GeCl(OH)2⁻ + Cl", "ωB97M-V": 0.84, "PBE0-D3(BJ)": 0.97, "r²SCAN-D4": 0.97, "B2GP-PLYP-D3(BJ)": 0.92, "CCSD(T)": 0.95}, {"member": "e⁻ + SnCl2(OH)2 → SnCl(OH)2⁻ + Cl", "ωB97M-V": 0.21, "PBE0-D3(BJ)": 0.27, "r²SCAN-D4": 0.28, "B2GP-PLYP-D3(BJ)": 0.13, "CCSD(T)": 0.21}], "agreement": {"margin": 0.05, "all methods": {"on_each_member's_sign": {"agree": 6, "disagree": 0}, "on_each_pair's_order": {"agree": 15, "disagree": 0}}, "PBE0-D3(BJ) against ωB97M-V": {"on_each_member's_sign": {"agree": 6, "disagree": 0}, "on_each_pair's_order": {"agree": 15, "disagree": 0}, "mean_difference": 0.07, "mean_absolute_difference_as_percent_of_the_mean_size": 3.2, "mean_absolute_difference_in_changes_between_members_as_percent_of_their_mean_size": 4.3}, "r²SCAN-D4 against ωB97M-V": {"on_each_member's_sign": {"agree": 6, "disagree": 0}, "on_each_pair's_order": {"agree": 15, "disagree": 0}, "mean_difference": 0.202, "mean_absolute_difference_as_percent_of_the_mean_size": 7.5, "mean_absolute_difference_in_changes_between_members_as_percent_of_their_mean_size": 9.2}, "B2GP-PLYP-D3(BJ) against ωB97M-V": {"on_each_member's_sign": {"agree": 6, "disagree": 0}, "on_each_pair's_order": {"agree": 15, "disagree": 0}, "mean_difference": 0.0567, "mean_absolute_difference_as_percent_of_the_mean_size": 3.6, "mean_absolute_difference_in_changes_between_members_as_percent_of_their_mean_size": 7.4}, "CCSD(T) against ωB97M-V": {"on_each_member's_sign": {"agree": 6, "disagree": 0}, "on_each_pair's_order": {"agree": 15, "disagree": 0}, "mean_difference": 0.035, "mean_absolute_difference_as_percent_of_the_mean_size": 5.0, "mean_absolute_difference_in_changes_between_members_as_percent_of_their_mean_size": 10.2}}}]}